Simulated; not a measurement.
{"series": "Ions by the loss of nBu from MMe(nBu), in the gas", "what_changes": "the central atom, M", "about": "These values are gathered from the members' own records, and the series may have further members that aren't given here. A pair of members is compared in the methods that have both. The methods disagree on it if two put it in opposite orders, each by more than any stated margin, and it's otherwise too close to tell if one is within that margin. Signs are counted likewise. A percentage is null where the mean size is within the margin. Agreement between methods doesn't show that they're right.", "quantities": [{"quantity": "the threshold at 0 K of dissociative attachment, with the electron on what is lost, in eV", "methods_and_checks": ["A threshold is the least energy that an electron has to bring for the parts at rest, with no barrier or resonance calculated, and a negative one means that the step gives out energy. Single points in PySCF, in a triple-zeta basis with diffuse functions (quadruple zeta for CCSD(T)), on ωB97X-D3(BJ) structures, with a shared spin–orbit shift and, unless the value is vertical, zero-point energy. A member may never have been made. Each ion has the lowest form that any start reached. Other isomers weren't searched for, and may lie lower. Thresholds of attachment aren't checked against measurements."], "members": [{"member": "e⁻ + ZnMe(nBu) → ZnMe + nBu⁻", "ωB97M-V": 2.97, "PBE0-D3(BJ)": 2.96, "r²SCAN-D4": 2.89, "B2GP-PLYP-D3(BJ)": 2.99, "CCSD(T)": 3.08}, {"member": "e⁻ + AlMe(nBu) → AlMe + nBu⁻", "ωB97M-V": 1.59, "PBE0-D3(BJ)": 1.94, "r²SCAN-D4": 1.98, "B2GP-PLYP-D3(BJ)": 1.77, "CCSD(T)": 1.62}, {"member": "e⁻ + GaMe(nBu) → GaMe + nBu⁻", "ωB97M-V": 1.22, "PBE0-D3(BJ)": 1.43, "r²SCAN-D4": 1.44, "B2GP-PLYP-D3(BJ)": 1.36, "CCSD(T)": 1.22}, {"member": "e⁻ + InMe(nBu) → InMe + nBu⁻", "ωB97M-V": 0.97, "PBE0-D3(BJ)": 1.09, "r²SCAN-D4": 1.08, "B2GP-PLYP-D3(BJ)": 0.98, "CCSD(T)": 0.88}], "agreement": {"margin": 0.05, "all methods": {"on_each_member's_sign": {"agree": 4, "disagree": 0}, "on_each_pair's_order": {"agree": 6, "disagree": 0}}, "PBE0-D3(BJ) against ωB97M-V": {"on_each_member's_sign": {"agree": 4, "disagree": 0}, "on_each_pair's_order": {"agree": 6, "disagree": 0}, "mean_difference": 0.167, "mean_absolute_difference_as_percent_of_the_mean_size": 10.2, "mean_absolute_difference_in_changes_between_members_as_percent_of_their_mean_size": 18.4}, "r²SCAN-D4 against ωB97M-V": {"on_each_member's_sign": {"agree": 4, "disagree": 0}, "on_each_pair's_order": {"agree": 6, "disagree": 0}, "mean_difference": 0.16, "mean_absolute_difference_as_percent_of_the_mean_size": 11.9, "mean_absolute_difference_in_changes_between_members_as_percent_of_their_mean_size": 23.9}, "B2GP-PLYP-D3(BJ) against ωB97M-V": {"on_each_member's_sign": {"agree": 4, "disagree": 0}, "on_each_pair's_order": {"agree": 6, "disagree": 0}, "mean_difference": 0.0875, "mean_absolute_difference_as_percent_of_the_mean_size": 5.2, "mean_absolute_difference_in_changes_between_members_as_percent_of_their_mean_size": 9.9}, "CCSD(T) against ωB97M-V": {"on_each_member's_sign": {"agree": 4, "disagree": 0}, "on_each_pair's_order": {"agree": 6, "disagree": 0}, "mean_difference": 0.0125, "mean_absolute_difference_as_percent_of_the_mean_size": 3.4, "mean_absolute_difference_in_changes_between_members_as_percent_of_their_mean_size": 9.9}}}, {"quantity": "the threshold at 0 K of dissociative ionisation, in eV", "methods_and_checks": ["A threshold is the least energy that an electron has to bring for the parts at rest, with no barrier or resonance calculated, and a negative one means that the step gives out energy. Single points in PySCF, in a triple-zeta basis with diffuse functions (quadruple zeta for CCSD(T)), on ωB97X-D3(BJ) structures, with a shared spin–orbit shift and, unless the value is vertical, zero-point energy. A member may never have been made. Each ion has the lowest form that any start reached. Other isomers weren't searched for, and may lie lower. The check that follows covers only the members that are marked as within it. On 16 measured thresholds of dissociative ionisation (of halomethanes, three hydrides and three carbonyls), ωB97M-V is off by a mean of 0.25 eV (2.1%), which passes the limit of 3% that was set beforehand, as do its trends."], "members": [{"member": "e⁻ + ZnMe(nBu) → ZnMe⁺ + nBu + 2 e⁻", "ωB97M-V": 10.19, "PBE0-D3(BJ)": 10.1, "r²SCAN-D4": 10.14, "B2GP-PLYP-D3(BJ)": 10.11, "CCSD(T)": 10.32}, {"member": "e⁻ + AlMe(nBu) → AlMe⁺ + nBu + 2 e⁻", "ωB97M-V": 9.29, "PBE0-D3(BJ)": 9.42, "r²SCAN-D4": 9.35, "B2GP-PLYP-D3(BJ)": 9.34, "CCSD(T)": 9.49}, {"member": "e⁻ + GaMe(nBu) → GaMe⁺ + nBu + 2 e⁻", "ωB97M-V": 9.01, "PBE0-D3(BJ)": 8.99, "r²SCAN-D4": 8.98, "B2GP-PLYP-D3(BJ)": 9.01, "CCSD(T)": 9.12}, {"member": "e⁻ + InMe(nBu) → InMe⁺ + nBu + 2 e⁻", "ωB97M-V": 8.34, "PBE0-D3(BJ)": 8.21, "r²SCAN-D4": 8.15, "B2GP-PLYP-D3(BJ)": 8.19, "CCSD(T)": 8.32}], "agreement": {"margin": 0.05, "all methods": {"on_each_member's_sign": {"agree": 4, "disagree": 0}, "on_each_pair's_order": {"agree": 6, "disagree": 0}}, "PBE0-D3(BJ) against ωB97M-V": {"on_each_member's_sign": {"agree": 4, "disagree": 0}, "on_each_pair's_order": {"agree": 6, "disagree": 0}, "mean_difference": -0.0275, "mean_absolute_difference_as_percent_of_the_mean_size": 1.0, "mean_absolute_difference_in_changes_between_members_as_percent_of_their_mean_size": 14.6}, "r²SCAN-D4 against ωB97M-V": {"on_each_member's_sign": {"agree": 4, "disagree": 0}, "on_each_pair's_order": {"agree": 6, "disagree": 0}, "mean_difference": -0.0525, "mean_absolute_difference_as_percent_of_the_mean_size": 0.9, "mean_absolute_difference_in_changes_between_members_as_percent_of_their_mean_size": 13.2}, "B2GP-PLYP-D3(BJ) against ωB97M-V": {"on_each_member's_sign": {"agree": 4, "disagree": 0}, "on_each_pair's_order": {"agree": 6, "disagree": 0}, "mean_difference": -0.045, "mean_absolute_difference_as_percent_of_the_mean_size": 0.8, "mean_absolute_difference_in_changes_between_members_as_percent_of_their_mean_size": 11.7}, "CCSD(T) against ωB97M-V": {"on_each_member's_sign": {"agree": 4, "disagree": 0}, "on_each_pair's_order": {"agree": 6, "disagree": 0}, "mean_difference": 0.105, "mean_absolute_difference_as_percent_of_the_mean_size": 1.2, "mean_absolute_difference_in_changes_between_members_as_percent_of_their_mean_size": 11.7}}}, {"quantity": "the threshold at 0 K of dissociative attachment, with the electron on what remains, in eV", "methods_and_checks": ["A threshold is the least energy that an electron has to bring for the parts at rest, with no barrier or resonance calculated, and a negative one means that the step gives out energy. Single points in PySCF, in a triple-zeta basis with diffuse functions (quadruple zeta for CCSD(T)), on ωB97X-D3(BJ) structures, with a shared spin–orbit shift and, unless the value is vertical, zero-point energy. A member may never have been made. Each ion has the lowest form that any start reached. Other isomers weren't searched for, and may lie lower. Thresholds of attachment aren't checked against measurements."], "members": [{"member": "e⁻ + ZnMe(nBu) → ZnMe⁻ + nBu", "ωB97M-V": 2.13, "PBE0-D3(BJ)": 2.04, "r²SCAN-D4": 1.97, "B2GP-PLYP-D3(BJ)": 2.11, "CCSD(T)": 2.23}, {"member": "e⁻ + InMe(nBu) → InMe⁻ + nBu", "ωB97M-V": 0.83, "PBE0-D3(BJ)": 0.7, "r²SCAN-D4": 0.59, "B2GP-PLYP-D3(BJ)": 0.76, "CCSD(T)": 0.74}], "agreement": {"margin": 0.05, "all methods": {"on_each_member's_sign": {"agree": 2, "disagree": 0}, "on_each_pair's_order": {"agree": 1, "disagree": 0}}, "PBE0-D3(BJ) against ωB97M-V": {"on_each_member's_sign": {"agree": 2, "disagree": 0}, "on_each_pair's_order": {"agree": 1, "disagree": 0}, "mean_difference": -0.11, "mean_absolute_difference_as_percent_of_the_mean_size": 7.4, "mean_absolute_difference_in_changes_between_members_as_percent_of_their_mean_size": 3.1}, "r²SCAN-D4 against ωB97M-V": {"on_each_member's_sign": {"agree": 2, "disagree": 0}, "on_each_pair's_order": {"agree": 1, "disagree": 0}, "mean_difference": -0.2, "mean_absolute_difference_as_percent_of_the_mean_size": 13.5, "mean_absolute_difference_in_changes_between_members_as_percent_of_their_mean_size": 6.2}, "B2GP-PLYP-D3(BJ) against ωB97M-V": {"on_each_member's_sign": {"agree": 2, "disagree": 0}, "on_each_pair's_order": {"agree": 1, "disagree": 0}, "mean_difference": -0.045, "mean_absolute_difference_as_percent_of_the_mean_size": 3.0, "mean_absolute_difference_in_changes_between_members_as_percent_of_their_mean_size": 3.8}, "CCSD(T) against ωB97M-V": {"on_each_member's_sign": {"agree": 2, "disagree": 0}, "on_each_pair's_order": {"agree": 1, "disagree": 0}, "mean_difference": 0.005, "mean_absolute_difference_as_percent_of_the_mean_size": 6.4, "mean_absolute_difference_in_changes_between_members_as_percent_of_their_mean_size": 14.6}}}]}